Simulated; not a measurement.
{"formula": "Cs2UBr5F", "space_group": "Cm", "property": "band gap", "method": {"name": "HSE06, without phonons or spin–orbit coupling", "program": "dft", "known_error": "We have no test on such magnets, and in our tests on four magnetic dioxides of actinides HSE06 missed the measured gap by 0.3 eV on average."}, "notes": ["The least direct gap is taken within one spin.", "Spin–orbit coupling, which is left out, splits a partly filled f shell, and may change this gap markedly.", "Coordinates of k are in the reciprocal axes of the conventional cell.", "The remaining notes are on the crystal's structure and ground state.", "The ground state's moments on uranium are the spins alone, without the orbital moments that spin–orbit coupling brings. The real moments on uranium, and their order, may be quite different, or they may vanish.", "An order of f orbitals can distort a crystal far more here than it really does.", "r²SCAN+U can choose the wrong magnetic order, or give one to a crystal that really has none."], "caution": "The crystal's structure or ground state is in some doubt; see the notes after the results.", "structure": {"cell": {"a": 13.295, "b": 8.073, "c": 8.14, "beta": 127.62}, "sites": [["Cs", "2a", 0, 0, 0], ["Cs", "2a", 0.4982, 0, 0.4508], ["U", "2a", 0.2472, 0, 0.7035], ["Br", "2a", 0.5078, 0, 0.0054], ["Br", "4b", 0.2254, 0.2427, 0.9304], ["Br", "4b", 0.2733, 0.2494, 0.4886], ["F", "2a", 0.0558, 0, 0.4565]], "relaxed_in": "r²SCAN+U (U = 1 eV on uranium)", "starting_structure": "a calculated one from the Alexandria database"}, "values": {"band_gap_eV": 3.28, "gap_type": "indirect", "valence_top_at": "zone-boundary point k = (0, 0, 0.5)", "conduction_bottom_at": "zone-boundary point k = (1, 0, 0)", "least_direct_gap_eV": 3.33, "least_direct_gap_at": "zone-boundary point k = (1, 0, 0)", "band_gap_with_spin_orbit_eV": null, "sizes_of_the_largest_moments_within_atomic_spheres_μB": {"U": 1.6}}, "ground_state": {"method": "r²SCAN+U", "program": "dft", "energy_above_hull_meV_per_atom": 23, "band_gap_eV": 1.92, "band_gap_with_spin_orbit_eV": 1.61, "magnetic_order": "ferromagnetic", "kind_of_order_is_decided_in_this_method": false}, "notes_on_the_results": {"notes": ["Both edges belong to the majority spin.", "HSE06 with spin–orbit coupling isn't set up here for magnets. The change that the coupling makes in r²SCAN+U would leave a gap of 2.97 eV, but what it does to this partly filled shell there needn't hold in HSE06.", "The remaining notes are on the crystal's structure and ground state.", "The crystal's relaxation moved far from the starting structure.", "The crystal's relaxation began in space group I4mm with 9 atoms in the primitive cell, and didn't keep that symmetry.", "The magnetic order is undecided, since the lowest states are too close to rank with confidence. The spins lie 7.8 Å or more apart and hardly couple, so they would be paramagnetic at all but the lowest temperatures.", "The gap depends on the order: in r²SCAN+U and on the same k-points, another state, with opposed spins and no net moment, has a gap that is 0.06 eV wider."]}, "run_times": {"this_property": ["HSE06 single point with band energies, 2 runs (9 atoms, 3×3×3 k-mesh, bands at 5 k-points, spin-polarised): 3.8 to 5.0 min each on 16 vCPUs (AMD EPYC).", "PBEsol+U single point, 2 runs (9 atoms, 2×2×2 k-mesh, spin-polarised): 7 to 43 s each on 4 vCPUs (AMD EPYC).", "PBEsol+U search for the lowest filling of the orbitals (9 atoms, 2×2×2 k-mesh, spin-polarised, light settings): 42 s on 4 vCPUs (AMD EPYC).", "Together these used 2.4 vCPU-hours."]}}